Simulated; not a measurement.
{"material": "amorphous Pb₃₆Zr₃₄Al₃₀ oxide", "nominal_atomic_percent": {"Al": 12.05, "O": 59.84, "Pb": 14.46, "Zr": 13.65}, "how_its_cells_were_made": "The learned potential PET-MAD-S 1.6 cooled 6 melts of about 100 atoms (starting temperature 4000 to 4400 K) at 89 to 98 K/ps, with its pressure corrected to DFT's, to 45% of their starting temperature, and then to 300 K in a few ps. VASP, in r²SCAN+rVV10 without spin, then relaxed each glass's atoms and volume at 0 K. Springs kept the hot anions from pairing. So fast a quench leaves more disorder than a real glass has, and the composition may really crystallise or unmix.", "cell": "Number 5 of 6. One cell's values scatter about the glass's.", "atoms_in_the_cell": {"Al": 12, "O": 58, "Pb": 14, "Zr": 13}, "structure": {"method": "A learned potential's quench, last relaxed in r²SCAN+rVV10 by our DFT code.", "cubic_cell_side_angstrom": 11.246, "positions_angstrom": {"Al": [[10.56, 1.9, 2.93], [5.43, 2.08, 11.2], [2.72, 3.26, 7.51], [4.41, 6.69, 2.02], [5.63, 5.79, 4.75], [6.46, 5.33, 11.13], [7.42, 6.03, 2.77], [0.21, 4.89, 4.12], [10.72, 6.99, 5.62], [6.43, 0.29, 2.53], [1.12, 5.77, 8.01], [5.94, 2.14, 8.05]], "O": [[9.56, 0.71, 3.72], [7.57, 8.54, 10.91], [10.03, 6.88, 0.89], [10.47, 5.18, 5.56], [7.17, 3.29, 8.46], [5.57, 1.34, 9.58], [4.71, 11.09, 2.64], [5.38, 7.57, 8.67], [2.25, 10.23, 3.18], [5.72, 8.92, 4.81], [2.96, 2.29, 2.92], [4.19, 11.14, 5.46], [7.2, 6.64, 4.81], [1.57, 2.43, 6.52], [7.98, 7.67, 2.59], [3.33, 7.22, 3.48], [0.18, 5.01, 2.35], [0.5, 6.93, 4.18], [10.31, 0.88, 6.3], [10.02, 2.41, 8.47], [1.38, 3.66, 0.37], [8.8, 5.05, 3.38], [0.02, 1.12, 10.41], [7.5, 5.69, 9.75], [0.1, 9.11, 10.56], [2.77, 8.74, 5.5], [6.58, 1.19, 6.72], [9.48, 8.13, 5.26], [11.23, 4.42, 8.14], [6.56, 1.26, 1.05], [4.4, 6.28, 5.82], [2.19, 2.83, 9.16], [6.8, 1.29, 3.92], [11.17, 3.06, 4.14], [0.59, 0.91, 2.11], [8.52, 5.64, 7.26], [9.25, 10.87, 0.43], [10.64, 9.36, 2.05], [9.68, 2.73, 1.63], [2.14, 10.71, 0.28], [1.09, 10.43, 8.06], [5.21, 6.53, 0.3], [8.81, 2.98, 5.87], [1.26, 6.53, 9.59], [3.78, 1.61, 0.35], [5.54, 3.82, 11.05], [7.51, 10.1, 2.62], [7.93, 10.3, 5.66], [2.62, 5.05, 7.43], [9.91, 4.31, 10.57], [3.23, 5.37, 1.59], [4.66, 8.46, 1.92], [4.37, 2.71, 7.42], [6.32, 4.29, 5.34], [2.01, 4.84, 4.25], [7.64, 5.24, 1.18], [0.79, 7.01, 6.8], [5.65, 5.82, 2.99]], "Pb": [[10.9, 10.15, 4.16], [2.01, 8.91, 9.4], [3.21, 0.75, 9.63], [8.51, 1.61, 11.16], [10.23, 11.16, 8.37], [10.36, 7.16, 9.98], [4.83, 2.13, 4.91], [1.99, 11.03, 5.98], [5.09, 5.51, 7.85], [3.26, 4.85, 10.63], [7.53, 7.74, 8.62], [0.84, 7.47, 1.93], [5.69, 10.21, 6.78], [5.27, 8.75, 10.97]], "Zr": [[9.65, 4.77, 1.34], [2.5, 6.78, 5.26], [2.08, 3.94, 2.34], [8.28, 4.85, 5.4], [10.86, 2.82, 6.47], [0.11, 10.82, 0.55], [0.3, 3.05, 9.95], [8.75, 4.3, 8.73], [8.66, 9.03, 1.23], [8.23, 1.02, 5.34], [2.86, 0.53, 1.96], [3.96, 9.29, 3.74], [7.65, 8.69, 4.4]]}}, "density": {"method": "The volume that VASP's r²SCAN+rVV10 gave after the learned potential's quench.", "known_error": "It was 4% from the measured density (root mean square) in 45 oxide glasses and dense films.", "g_per_cm3": 6.23}, "thermal_conductivity": {"method": "Calculated by the harmonic theory of Allen and Feldman, in r²SCAN+rVV10 without spin, by our plane-wave PAW DFT code. That relaxed the cell's atoms again at its volume, to 0.003 eV/Å, and found its force constants by perturbation theory, at 500 eV and Γ. They were interpolated to 4×4×4 wavevectors, with the long-ranged forces of the Born charges. A mode's diffusivity sums its couplings to the others by the heat flux, and we gave that sum's delta function a Gaussian's standard deviation of 1.1 meV, which is four spacings of the lower half of the modes. The modes have Bose–Einstein statistics, and the structure is frozen at every temperature. Anharmonicity, the long free paths of sound waves, any electrons' heat and a film's interfaces are left out.", "known_error": "It usually reads low, and it failed its check on films. For about 55 bulk oxide glasses at room temperature, it gave a median 0.8 of the measured value, and 0.65 to 1.1 for eight in ten. About a quarter of those were measured as diffusivities, which we multiplied by our own heat capacities. For 19 oxide and nitride films the median was 0.8 too, but that range was 0.5 to 1.6, and it predicted the changes between one laboratory's films no better than assuming none. In–Zn and In–Ga–Zn oxides read 0.45 to 0.75, and no oxide of Hf or Zr could be checked. Other temperatures are nearly unchecked, and the cold values can be much lower still, as Si₃N₄'s was at 100 K.", "at_300_k_w_per_m_k": 0.663, "along_x_y_and_z_at_300_k_w_per_m_k": [0.697, 0.637, 0.653], "by_temperature_w_per_m_k": {"100 K": 0.325, "150 K": 0.456, "200 K": 0.55, "250 K": 0.616, "300 K": 0.663, "400 K": 0.72, "500 K": 0.751, "600 K": 0.77}}, "dielectric_response": {"method": "Perturbation theory in r²SCAN+rVV10 by our DFT code, on a shifted 2×2×2 mesh, with the ions' part from the harmonic modes at Γ. One soft mode can dominate that part in a cell.", "known_error": "These weren't themselves checked against measurements. In 356 oxide cells both constants were a median 2% above those of a method in VASP, whose static constant erred by about 25% against measured oxides. That one was 1.6 to 1.8 times too high for five of nine films with much La or Zr, and only 0.4 to 0.6 of the four highest measured constants, those of Nb₂O₅, SrTa₂O₆, LaLuO₃ and a bismuth borate.", "electronic_dielectric_constant": 4.46, "static_dielectric_constant": 21.0, "mean_born_charges_e": {"Al": 2.88, "O": -2.45, "Pb": 2.93, "Zr": 5.09}}, "run_times": ["r²SCAN+rVV10 relaxation, perturbation theory with a field and Allen–Feldman sums in our DFT code (97 atoms): 497 s on 16 vCPUs (AMD EPYC)."]}